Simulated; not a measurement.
{"material": "amorphous Sn₀.₆Zr₀.₄O₂ on GaP", "family": "amorphous insulators on silicon, germanium and other cubic channels", "design": {"channel": "GaP", "host": "Sn", "guest": "Zr", "share": 0.4, "nitrogen": 0}, "what": "one cell of amorphous Sn₀.₆Zr₀.₄O₂", "formula": "Sn21Zr14O70", "method": "Quenched from the melt with the learned potential PET-MAD, which also gave the vibrations, and relaxed with its cell in r²SCAN (our DFT code). The gap with vibrations is from one snapshot, so its difference from the gap at rest is noisy. A gap is at Γ. It passes over one filled level for every 20 anions, and up to as many empty ones that are spread over fewer than ten atoms. The optical permittivity is from r²SCAN in VASP.", "check_against_measurements": {"summary": "This method failed its check, against internal photoemission from one group on 12 channels and photoemission from seven groups on silicon. Between channels, a change in the insulator's conduction edge over the channel's valence edge was 0.68 eV off (root mean square), where 0.5 was allowed and predicting no change gives 0.70. A change of insulator was 0.69 eV off for electrons, against 0.64, and 0.87 for holes, against 0.92. Without silica, both were about twice as far off as predicting no change. Against internal photoemission, the conduction edges of insulators other than silica lay 0.5 eV too low on silicon, on average, and 0.5 eV too high on germanium. Barriers for holes were 0.7 eV too high on average, and Al₂O₃'s and HfO₂'s on silicon 0.9 to 2.3 eV too high. Nine of the alloy channels weren't compared, SiGe among them. The channel's gap, which the barrier for electrons subtracts, is unchecked, as are the density, the permittivity and the bonds.", "properties": {}}, "caveats": ["By our own rule, a cell is partly crystallised if its cations' strongest Bragg peak is over half a perfect crystal's. Glassy ones have 0.15 to 0.4 of it, and some lie between.", "The hybrid's gaps of these glasses can miss those of real films by about 2 eV either way. Silica's is 9.9 eV against a measured 8.9 (Afanas'ev and Stesmans, 2000)."], "quench_ps": 14.1, "partly_crystallised": false, "density_g_cm3": 5.774, "optical_permittivity_zz": 4.17, "gap_ev": {"r2scan": 2.367, "hse06": 3.38, "dielectric_dependent_pbe0": 4.025, "dielectric_dependent_pbe0_with_vibrations": 3.972}, "cations": {"Sn": {"anions_around": 5.81, "median_bond_angstrom": 2.074}, "Zr": {"anions_around": 6.214, "median_bond_angstrom": 2.125}}, "largest_force_left_ev_angstrom": 0.028, "structure_from_learned_potential": {"lattice_angstrom": [[11.133, 0.0, 0.0], [0.0, 11.133, 0.0], [0.0, 0.0, 11.133]], "sites_fractional": [["O", 0.8654, 0.9847, 0.0261], ["O", 0.5696, 0.3514, 0.0332], ["O", 0.3363, 0.4202, 0.0462], ["O", 0.2168, 0.0053, 0.8855], ["O", 0.1382, 0.0349, 0.1011], ["O", 0.4839, 0.3378, 0.2709], ["Sn", 0.3077, 0.0337, 0.7285], ["Sn", 0.7357, 0.349, 0.5657], ["Zr", 0.4724, 0.3685, 0.7024], ["Sn", 0.1432, 0.9523, 0.2645], ["Sn", 0.6141, 0.2286, 0.3371], ["Sn", 0.5824, 0.0773, 0.6042], ["Sn", 0.5857, 0.8991, 0.8554], ["O", 0.2013, 0.6774, 0.8342], ["O", 0.0225, 0.8127, 0.9838], ["O", 0.9846, 0.7686, 0.6317], ["Sn", 0.5099, 0.1951, 0.955], ["O", 0.4922, 0.6919, 0.2833], ["O", 0.4502, 0.8831, 0.1476], ["Zr", 0.6343, 0.7348, 0.5634], ["O", 0.4922, 0.0287, 0.7617], ["O", 0.7638, 0.8696, 0.8119], ["Zr", 0.7568, 0.4026, 0.0878], ["Sn", 0.0328, 0.2372, 0.7077], ["O", 0.4266, 0.5297, 0.8089], ["O", 0.9655, 0.1576, 0.8617], ["O", 0.6523, 0.3915, 0.4133], ["O", 0.5535, 0.0794, 0.4252], ["O", 0.9494, 0.1034, 0.6091], ["O", 0.1684, 0.2858, 0.1118], ["Zr", 0.6099, 0.716, 0.1467], ["Sn", 0.0452, 0.7503, 0.8042], ["O", 0.7381, 0.2651, 0.2111], ["Zr", 0.7503, 0.5504, 0.8132], ["O", 0.8603, 0.3165, 0.698], ["O", 0.3521, 0.5141, 0.3141], ["O", 0.0746, 0.2934, 0.5406], ["O", 0.7828, 0.2214, 0.0119], ["Sn", 0.835, 0.8109, 0.9734], ["O", 0.6608, 0.8663, 0.2579], ["O", 0.4971, 0.8475, 0.4683], ["O", 0.7366, 0.0924, 0.7216], ["O", 0.4405, 0.6492, 0.0658], ["Zr", 0.5373, 0.5136, 0.3377], ["O", 0.3671, 0.1305, 0.0372], ["O", 0.1884, 0.3858, 0.3743], ["O", 0.3075, 0.9334, 0.3559], ["Sn", 0.5011, 0.9516, 0.307], ["O", 0.6526, 0.8139, 0.9996], ["O", 0.3376, 0.3821, 0.5669], ["Sn", 0.0341, 0.0082, 0.9514], ["O", 0.8939, 0.6602, 0.8705], ["O", 0.6769, 0.9185, 0.5949], ["Zr", 0.858, 0.9529, 0.6594], ["O", 0.9733, 0.5914, 0.3463], ["O", 0.0127, 0.8271, 0.2677], ["O", 1.0, 0.9281, 0.7879], ["O", 0.2896, 0.8663, 0.6634], ["O", 0.7835, 0.7266, 0.4377], ["O", 0.122, 0.3543, 0.8156], ["Sn", 0.2546, 0.5318, 0.4828], ["O", 0.4054, 0.8522, 0.9003], ["O", 0.5758, 0.0966, 0.2077], ["O", 0.865, 0.4623, 0.5102], ["O", 0.3803, 0.1093, 0.5795], ["O", 0.7743, 0.6464, 0.6532], ["Sn", 0.4817, 0.4999, 0.98], ["Zr", 0.2993, 0.3373, 0.2311], ["Sn", 0.3636, 0.7111, 0.7701], ["Zr", 0.9956, 0.6378, 0.1768], ["O", 0.3747, 0.2736, 0.8395], ["O", 0.5694, 0.2586, 0.5896], ["Sn", 0.2256, 0.314, 0.9494], ["Zr", 0.0066, 0.4075, 0.403], ["O", 0.6175, 0.0494, 0.9696], ["Sn", 0.7827, 0.2271, 0.8359], ["O", 0.7575, 0.1888, 0.4705], ["Sn", 0.9233, 0.1151, 0.4238], ["O", 0.6419, 0.4531, 0.6917], ["O", 0.6483, 0.5765, 0.9581], ["O", 0.3082, 0.1899, 0.3316], ["Sn", 0.3252, 0.812, 0.4941], ["O", 0.0855, 0.5408, 0.5437], ["O", 0.8827, 0.9395, 0.4726], ["Sn", 0.3192, 0.9529, 0.0354], ["O", 0.5392, 0.7566, 0.7335], ["O", 0.3351, 0.6536, 0.5957], ["O", 0.8238, 0.7367, 0.1441], ["O", 0.1007, 0.0687, 0.3959], ["O", 0.552, 0.5941, 0.4977], ["O", 0.9075, 0.4909, 0.1275], ["Zr", 0.3155, 0.6828, 0.2038], ["O", 0.6003, 0.2653, 0.8176], ["O", 0.1665, 0.5937, 0.1574], ["O", 0.9498, 0.2649, 0.3303], ["Zr", 0.7409, 0.0899, 0.1249], ["Zr", 0.8363, 0.856, 0.3158], ["Sn", 0.9198, 0.636, 0.5283], ["O", 0.1817, 0.1416, 0.6695], ["O", 0.2383, 0.6992, 0.386], ["O", 0.2274, 0.8328, 0.143], ["O", 0.652, 0.5384, 0.1932], ["O", 0.8453, 0.0377, 0.2688], ["O", 0.8063, 0.4078, 0.903], ["Zr", 0.2414, 0.2144, 0.4933]]}, "structure_after_r2scan": {"lattice_angstrom": [[11.231, 0.402, -0.344], [0.402, 11.213, -0.195], [-0.344, -0.195, 11.195]], "sites_fractional": [["O", 0.8597, 0.983, 0.0319], ["O", 0.5528, 0.3529, 0.0335], ["O", 0.3191, 0.471, 0.044], ["O", 0.1939, 0.985, 0.8962], ["O", 0.1352, 0.0064, 0.1153], ["O", 0.4841, 0.3358, 0.2925], ["Sn", 0.3175, 0.0265, 0.7748], ["Sn", 0.7516, 0.352, 0.5642], ["Zr", 0.484, 0.3801, 0.6847], ["Sn", 0.1394, 0.8938, 0.2635], ["Sn", 0.6248, 0.2248, 0.3511], ["Sn", 0.5905, 0.0956, 0.6138], ["Sn", 0.5888, 0.9011, 0.851], ["O", 0.2099, 0.7019, 0.8215], ["O", 0.0182, 0.809, 0.9862], ["O", 0.9674, 0.766, 0.6432], ["Sn", 0.5176, 0.2073, 0.9278], ["O", 0.4707, 0.6789, 0.2549], ["O", 0.4466, 0.9206, 0.1327], ["Zr", 0.6352, 0.7432, 0.5647], ["O", 0.5007, 0.0292, 0.7487], ["O", 0.7644, 0.8718, 0.8177], ["Zr", 0.7429, 0.3965, 0.0875], ["Sn", 0.0433, 0.2159, 0.7152], ["O", 0.4379, 0.5568, 0.7829], ["O", 0.9715, 0.1553, 0.8714], ["O", 0.6754, 0.3977, 0.4042], ["O", 0.5422, 0.0852, 0.4376], ["O", 0.967, 0.0868, 0.6091], ["O", 0.2373, 0.2626, 0.113], ["Zr", 0.5958, 0.7048, 0.1308], ["Sn", 0.0381, 0.7468, 0.8123], ["O", 0.7278, 0.2595, 0.2098], ["Zr", 0.7464, 0.5536, 0.8185], ["O", 0.8731, 0.3052, 0.7008], ["O", 0.3448, 0.5169, 0.3193], ["O", 0.0883, 0.299, 0.566], ["O", 0.7702, 0.2178, 0.0068], ["Sn", 0.8322, 0.8072, 0.9803], ["O", 0.6443, 0.8467, 0.2567], ["O", 0.4999, 0.8459, 0.4577], ["O", 0.7492, 0.0973, 0.7207], ["O", 0.4327, 0.6636, 0.0326], ["Zr", 0.5401, 0.5167, 0.3379], ["O", 0.3532, 0.1449, 0.9241], ["O", 0.1788, 0.4045, 0.3806], ["O", 0.3135, 0.9409, 0.3395], ["Sn", 0.4975, 0.9578, 0.3069], ["O", 0.648, 0.8097, 0.9942], ["O", 0.3388, 0.4212, 0.5639], ["Sn", 0.0221, 0.0011, 0.9615], ["O", 0.8942, 0.6521, 0.8767], ["O", 0.6778, 0.9234, 0.5979], ["Zr", 0.86, 0.9492, 0.6573], ["O", 0.9556, 0.5703, 0.3556], ["O", 0.9917, 0.7981, 0.255], ["O", 0.9905, 0.9255, 0.7954], ["O", 0.3061, 0.8876, 0.6522], ["O", 0.7783, 0.7249, 0.4421], ["O", 0.1246, 0.3348, 0.8295], ["Sn", 0.2386, 0.5618, 0.4683], ["O", 0.3999, 0.8775, 0.8817], ["O", 0.579, 0.0948, 0.223], ["O", 0.8799, 0.4574, 0.5326], ["O", 0.415, 0.211, 0.6442], ["O", 0.7717, 0.6432, 0.6579], ["Sn", 0.4669, 0.5016, 0.9529], ["Zr", 0.3048, 0.3289, 0.2657], ["Sn", 0.3653, 0.7264, 0.7505], ["Zr", 0.9718, 0.6089, 0.1883], ["O", 0.3966, 0.3522, 0.851], ["O", 0.5948, 0.2724, 0.5674], ["Sn", 0.2511, 0.3195, 0.952], ["Zr", 0.0072, 0.392, 0.4197], ["O", 0.6062, 0.0535, 0.9728], ["Sn", 0.7961, 0.2329, 0.8361], ["O", 0.7734, 0.1835, 0.4671], ["Sn", 0.9321, 0.0903, 0.4216], ["O", 0.6542, 0.4545, 0.6901], ["O", 0.6397, 0.565, 0.9619], ["O", 0.307, 0.2003, 0.3796], ["Sn", 0.3286, 0.8295, 0.4791], ["O", 0.0879, 0.5579, 0.5507], ["O", 0.8734, 0.9289, 0.4732], ["Sn", 0.2972, 0.9276, 0.0382], ["O", 0.5428, 0.763, 0.7284], ["O", 0.3343, 0.6745, 0.5741], ["O", 0.8108, 0.7198, 0.1365], ["O", 0.0892, 0.0056, 0.3906], ["O", 0.556, 0.6023, 0.4911], ["O", 0.8962, 0.4589, 0.1383], ["Zr", 0.3059, 0.6302, 0.1655], ["O", 0.6092, 0.2664, 0.8022], ["O", 0.1404, 0.5739, 0.1662], ["O", 0.9668, 0.2427, 0.3478], ["Zr", 0.7305, 0.093, 0.1237], ["Zr", 0.8229, 0.8448, 0.3153], ["Sn", 0.9131, 0.6318, 0.5359], ["O", 0.2082, 0.1342, 0.678], ["O", 0.2197, 0.7295, 0.3705], ["O", 0.235, 0.7965, 0.132], ["O", 0.648, 0.5358, 0.1942], ["O", 0.8294, 0.0208, 0.2696], ["O", 0.8039, 0.406, 0.9051], ["Zr", 0.2659, 0.2537, 0.5406]]}, "run_times": ["r²SCAN and HSE06 on the channel's crystal in our DFT code (8 atoms): 15 s on 16 vCPUs (AMD EPYC).", "melt, quench and vibrations of the glass with PET-MAD, 6 runs (105 atoms): 2,007 to 2,516 s each on 4 vCPUs (AMD EPYC).", "r²SCAN relaxation of the glass in our DFT code, 6 runs (105 atoms): 172 to 466 s each on 16 vCPUs (AMD EPYC, Intel Xeon).", "levels of the glass in our DFT code, once with HSE06 and twice with dielectric-dependent PBE0, 6 runs (105 atoms): 337 to 797 s each on 16 vCPUs (AMD EPYC, Intel Xeon).", "melt and quench of the insulator on the channel with PET-MAD, 10 runs (220 atoms): 513 to 1,322 s each on 16 vCPUs (AMD EPYC, Intel Xeon).", "r²SCAN relaxation of the stack in our DFT code, 10 runs (220 atoms): 139 to 476 s each on 16 vCPUs (Intel Xeon)."]}